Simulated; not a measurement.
{"formula": "CaSnSiO5", "space_group": "C2/c", "property": "surface energy and band edges", "of": {"face": "(1 0 0)", "termination": "O, with O at 0.40 Å and CaSnSiO at 1.08 Å beneath it as cut"}, "method": {"name": "r²SCAN on a slab, with HSE06 for the band edges that are marked so", "program": "dft", "known_error": "In our tests on ten faces, ionisation energies were on average 0.4 eV off in HSE06 and 0.8 in r²SCAN, and up to 1.1 and 1.7 too low (MgO), and seven faces' affinities 0.3 and 0.4 eV off on average, and up to 0.9 and 1.2; the surface energy is untested."}, "notes": ["The band edges are the crystal's own, and leave out the face's states in the gap.", "The cut breaks 6.3 Ca–O (2.45 Å) and 6.3 Sn–O (2.09 Å) bonds per nm², for the two new faces together.", "The slab is bare and stoichiometric. A learned potential (PET-OMat) chose its cut and starting positions, from which r²SCAN relaxed it, with its middle held. A reconstruction may have been missed.", "The values leave out spin–orbit coupling.", "The remaining notes are on the crystal's structure and ground state.", "The gap in r²SCAN is typically 20 to 30% too narrow, by our tests."], "values": {"surface_energy_J_per_m2": 0.84, "ionisation_energy_eV": 7.17, "electron_affinity_eV": 2.92, "ionisation_energy_hse06_eV": 7.96, "electron_affinity_hse06_eV": 2.63, "gap_at_face_eV": 2.96, "filled_surface_states_above_valence_top_eV": 0.49, "empty_surface_states_below_conduction_bottom_eV": 0.8, "tensile_surface_stress_averaged_over_directions_N_per_m": 2.6, "outer_atoms_move_out_from_slab_middle_A": {"O": -0.17}}, "structure": {"cell": {"a": 6.696, "b": 8.902, "c": 7.172, "beta": 113.5}, "sites": [["Ca", "4e", 0, 0.3369, 0.25], ["Sn", "4a", 0, 0, 0], ["Si", "4e", 0, 0.6813, 0.25], ["O", "4e", 0, 0.0876, 0.25], ["O", "8f", 0.1093, 0.2131, 0.628], ["O", "8f", 0.1752, 0.4334, 0.9123]], "relaxed_in": "r²SCAN", "starting_structure": "a measured one from the Crystallography Open Database", "slab": {"atoms": 96, "thickness_A": 18.4, "surface_cell": {"a": 7.17, "b": 8.9, "gamma": 90.0}}}, "ground_state": {"method": "r²SCAN", "program": "dft", "energy_above_hull_meV_per_atom": 0, "magnetic_order": "none"}, "run_times": {"this_property": ["The learned potential PET-OMat, first guess at the structure, which DFT may not use (16 atoms): 9 s on 4 vCPUs (Intel Xeon).", "The learned potential PET-OMat, screening and relaxations of candidate slabs, 3 runs (at most 128 atoms): from 3.2 min (1 face) to 12 min (15 faces) on 16 vCPUs, summing to 18 min.", "r²SCAN relaxation in a fixed cell (64 atoms, 6 k-points, cell with vacuum, 6 steps): 57 s on 4 vCPUs (Intel Xeon 6975P-C).", "r²SCAN relaxation in a fixed cell, 5 runs (cell with vacuum): from 23 s (64 atoms, 6 k-points, 5 steps) to 58 s (96 atoms, 6 k-points, 7 steps) on 16 vCPUs (AMD EPYC), summing to 3.1 min.", "r²SCAN single point, 4 runs: from 8 s (16 atoms, 72 k-points) to 37 s (64 atoms, 9 k-points, cell with vacuum) on 4 vCPUs, summing to 71 s.", "r²SCAN single point, 8 runs (cell with vacuum): from 11 s (48 atoms, 6 k-points) to 41 s (96 atoms, 8 k-points) on 16 vCPUs (AMD EPYC), summing to 2.9 min.", "r²SCAN single point with band energies, 3 runs (cell with vacuum): from 52 s (64 atoms, 12 k-points, bands at 29 k-points) to 1.9 min (96 atoms, 8 k-points, bands at 22 k-points) on 16 vCPUs (AMD EPYC), summing to 4.0 min.", "r²SCAN single point with band energies, 2 runs (16 atoms, bands at 1 k-point): 7 s (30 k-points) and 7 s (45 k-points) on 4 vCPUs (AMD EPYC).", "HSE06 single point with band energies (16 atoms, 30 k-points, bands at 1 k-point): 18 s on 16 vCPUs (AMD EPYC).", "HSE06 single point, 3 runs (cell with vacuum): from 11 min (48 atoms, 6 k-points) to 2.3 h (64 atoms, 6 k-points) on 16 vCPUs (AMD EPYC), summing to 3.8 h.", "Together these used 69 vCPU-hours.", "These runs were for 3 cuts of its faces together."]}}